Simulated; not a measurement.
{"property": "capture of carriers at a defect's level", "host": "monoclinic HfO₂", "formula": "HfO2", "space_group": "P2_1/c", "defect": "S on a site of O next to an interstitial H", "symbol": "S_O–H_i", "level": "(+1/0)", "lies_on": "site 2 of O's 2 kinds (3 Hf at a mean 2.08 Å in the crystal)", "series": ["Capture at the levels of S_O–H_i in monoclinic HfO₂", "Capture at the (+1/0) level of S_O in monoclinic HfO₂, alone and with a neighbouring defect", "Capture at the (+1/0) level of H_i in monoclinic HfO₂, alone and with a neighbouring defect"], "method": "Every value is calculated by DFT, and not measured, in our plane-wave PAW DFT code. Each is under its method's name: the screened hybrid HSE06; DD-r²SCAN, which is r²SCAN with a share of 1/ε∞ = 0.22 of unscreened exact exchange; the middle-range hybrid HISS; or plain r²SCAN, whose gap is too narrow. The cell has 144 sites, on r²SCAN's lattice, with one mean-value k-point and smooth cutoffs centred on 510 eV (HSE06 and HISS) and 540 eV (DD-r²SCAN and r²SCAN). Each charge's start came from a search of many sites, shapes and spins in r²SCAN and HSE06, on an earlier build. HSE06 relaxed those starts. To find two states that a downhill path joins, one charge's structure is then given the other charge and relaxed. Each method relaxed both states at those spins, and followed each along the line through the minima, with closed shells kept unpolarised. Lower electronic states were searched for at both minima's structures, and not at the other points. The points take a looser SCF tolerance than the default, which moved a test's energy by under 0.2 meV. Where the carrier leaves its orbital on the defect, the difference of the two curves is extended as a straight line. Levels have Kumagai and Oba's correction (Phys. Rev. B 89, 195205), and count from that method's own band edges. The ions beyond the cell are added, as a second vibration that a point charge displaces, to the relaxation energies, Huang–Rhys factors, light, barriers and cross-sections. Cross-sections follow Alkauskas, Yan and Van de Walle (Phys. Rev. B 90, 075202), on each method's anharmonic curves. All take HSE06's electron–phonon coupling with the bands within 26 meV of the edge, uncorrected for the cell's charge, and a point charge's Sommerfeld factor at HSE06's harmonic mean mass. That analysis is by our own code. There is no spin–orbit coupling, dispersion term, vibrational entropy or narrowing of the gap by vibrations.", "lab_check": {"result": "This kind missed most of the marks that were set before it was compared with measurements. Only its levels passed. The figures are HSE06's, mostly for Si, Ge and GaN, and no gate oxide or silicon nitride was checked.", "levels": "Passed in HSE06 and DD-r²SCAN, and missed in the other two. 55 of 57 were found, and missed by 0.13 eV on average (10% of the gap), and by up to 0.67. DD-r²SCAN's missed by 0.13, HISS's by 0.18 and r²SCAN's by 0.28. Differences within a host missed by 0.14 eV, which is 90% of their mean size, though those over 0.2 eV had the right sign in 93% of pairs. The only three in oxides (Ga₂O₃ and ZnO) were all about 0.4 eV too shallow (34 to 71% of their depth). HSE06's gaps of GaN and AlN are 8% too narrow, and the other hybrids' 5 to 16% too wide. Oxides' gaps may be further off.", "relaxation_energies": "Missed. 20 were too large by 0.17 eV on average (53% of the measured mean), as an offset and not a factor, and the other hybrids' were larger still. In GaN about 0.07 eV of that comes from how the measured ones are defined. Changes within a host were good to 28%, and those over 0.1 eV had the right sign in 96% of pairs. Ten phonon energies were 37% too low, largely as they leave out the ions beyond the cell.", "light": "Missed. All 16 energies were too low, by 0.45 eV on average (17%; DD-r²SCAN's missed by 12% and HISS's by 11%) and by up to 1.3 in ZnO, though changes over 0.2 eV within a host all had the right sign. Ten widths in GaN were within 11% on average, but their order was unreliable.", "cross_sections": "Missed badly. 30 of 44 got a value. The 16 that release under three times their relaxation energy were off by a median factor of 10, and by up to 10⁵. The other 14 were off by a median factor of about 6,000, and by up to 10¹⁰ or more, nearly all too low, as were all 7 at attractive centres.", "barriers": "Missed. The cross-sections' own had a value for only 11, which missed by 0.02 eV on average, or as much as their size. Of the 16 classical barriers on the curves, 8 were under 0.1 eV, and the rest were 0.12 to 2.3 eV. So a high barrier or a small cross-section here doesn't show that the real capture is slow."}, "known_error": "A random sample, of 69 levels of 25 defects, was repeated in HSE06 in a cell about twice as large, at one k-point. In gaps over 2 eV the levels moved by 0.3% of the gap on average, the relaxation energies by 1.5% of their mean and the barriers by 5% of theirs. In narrower gaps those were 1.3%, 7% and 27%, the last mostly in a few cases. Cross-sections typically moved under twofold, but at worst by over 10⁵ (in Ge). By the later, fuller set of those repeats, about one in nine distances between the minima, and one in seven Huang–Rhys factors, moved by 10% or more. Searching 26 crossings in all coordinates changed their barriers by about 20% of their mean, and lowered 5 by over 0.1 eV. In a small cell, VASP's HSE06 repeated 172 sums of the two relaxation energies to 0.3% of their mean in the wider gaps, and to 0.5% in the narrower. In one more it ended in another electronic state, and was 55% higher. A barrier that rests on an extended curve is rough. Searching 61 defects again, with three times the random moves, found a lower state at 7 of their 183 stable charges (4%).", "definitions": "Q is the mass-weighted distance along the straight line from the higher charge's minimum (x = 0) to the lower's (x = 1). A charge's relaxation energy is its energy at the other's structure above its own minimum. Its phonon energy is from the cell's curvature along Q about that minimum, and its Huang–Rhys factor counts the phonons in its relaxation. A barrier on the curves is the least classical energy at which the two states meet, with the carrier at its band's edge. Tunnelling or a crossing off the line can make a real activation energy far lower, and a repulsive centre's field adds to it. Marcus's is (released − λ)²/4λ, for the mean relaxation energy λ, where the two are within twofold. A capture is inverted if it releases more than the final charge's relaxation energy. Light's energies are vertical ones, between the level and that band's edge. They're given where they lie in the gap and both charges keep the carrier on the defect, and don't show that it glows. A width is at half height, for a Gaussian. It takes one vibration along the line for all those in the cell, and so is narrower than they would give wherever soft and stiff ones both take part. A cross-section is for direct capture by many phonons alone, into one final structure, and is the coefficient over √(3kT/m), with the density-of-states mass. It leaves out capture through excited or hydrogen-like states, other vibrations, Auger capture and light, so a real one can be far larger. The carrier is taken to be in its band, though many oxides trap holes by themselves. A host's atom between the sites, with an empty site beside it, has sometimes just swung aside by about 1 Å, with its bonds whole. A small v is a vacancy.", "notes_with_values_in_HSE06_unless_they_name_another_method": ["In this host HSE06 traps a hole with no defect, about 0.11 eV from its band's edge. So a defect binds one only by as much as its level is deeper than that.", "Some of these results are doubtful; see the notes after them."], "band_gap_eV": {"HSE06": 5.72, "DD-r²SCAN": 6.58, "HISS": 6.58, "r²SCAN": 4.59}, "level_above_valence_band_eV": {"HSE06": 5.37, "DD-r²SCAN": 5.89, "HISS": 6.11, "r²SCAN": 4.53}, "distance_between_the_minima_u½Å": {"HSE06": 2.41, "DD-r²SCAN": 2.61, "HISS": 2.52, "r²SCAN": 2.03}, "longest_move_of_an_atom_Å": {"HSE06": 0.2, "DD-r²SCAN": 0.2, "HISS": 0.2, "r²SCAN": 0.17}, "part_of_each_relaxation_energy_from_ions_beyond_the_cell_eV": 0.28, "states": [{"charge": 1, "net_spin_μB": 0, "structure_in_HSE06": "One S lies 0.78 Å from a 3-fold site of O, with 4 Hf at 2.38 to 3.00 Å and 8 O at 2.67 to 3.03 Å. One H lies between the sites, with 1 O at 0.97 Å. Those two atoms are 3.55 Å apart. Only an atom's twelve nearest neighbours are counted, and others may be as near as the last.", "relaxation_energy_eV": {"HSE06": 0.97, "DD-r²SCAN": 1.08, "HISS": 1.07, "r²SCAN": 0.77}, "phonon_energy_meV": {"HSE06": 31, "DD-r²SCAN": 31, "HISS": 32, "r²SCAN": 31}, "Huang_Rhys_factor": {"HSE06": 25.0, "DD-r²SCAN": 29.0, "HISS": 28.0, "r²SCAN": 19.0}}, {"charge": 0, "net_spin_μB": 1, "structure_in_HSE06": "One S lies 0.74 Å from a 3-fold site of O, with 4 Hf at 2.40 to 3.03 Å and 8 O at 2.66 to 3.01 Å. One H lies between the sites, with 1 O at 0.97 Å. Those two atoms are 3.52 Å apart. Only an atom's twelve nearest neighbours are counted, and others may be as near as the last.", "relaxation_is_a_rough_one_from_an_extended_curve_in": "HSE06, DD-r²SCAN, HISS and r²SCAN", "relaxation_energy_eV": {"HSE06": 0.75, "DD-r²SCAN": 0.86, "HISS": 0.88, "r²SCAN": 0.61}, "phonon_energy_meV": {"HSE06": 28, "DD-r²SCAN": 28, "HISS": 29, "r²SCAN": 21}, "Huang_Rhys_factor": {"HSE06": 20.0, "DD-r²SCAN": 24.0, "HISS": 24.0, "r²SCAN": 19.0}}], "electron_capture": {"reaction": "S_O–H_i(+1) + e⁻ → S_O–H_i(0)", "centre": "attractive", "energy_released_eV": {"HSE06": 0.35, "DD-r²SCAN": 0.69, "HISS": 0.46, "r²SCAN": 0.06}, "barrier_rests_on_an_extended_curve_in": "HSE06, DD-r²SCAN, HISS and r²SCAN", "barrier_on_the_curves_eV": {"HSE06": 0.06, "DD-r²SCAN": 0.01, "HISS": 0.05}, "Marcus's_barrier_eV": {"HSE06": 0.08, "DD-r²SCAN": 0.02, "HISS": 0.07, "r²SCAN": 0.14}, "absorbed_light_that_frees_the_carrier_eV": {"HSE06": 1.32, "DD-r²SCAN": 1.77, "HISS": 1.54, "r²SCAN": 0.83}, "doubts_on_the_cross_section": "A value over 2.7e-14 cm² passes what s-wave scattering allows at 300 K, so it only shows that the capture is very fast.", "direct_multiphonon_cross_section_at_300_K_cm²": {"HSE06": 1.7e-13, "DD-r²SCAN": 1.2e-12, "HISS": 2e-13, "r²SCAN": 7.8e-15}, "its_range_among_the_hybrids_in_decades": 0.8, "in_HSE06": {"coupling_eV_per_u½Å": 0.089, "coupling_taken_at": "S_O–H_i(0)", "Sommerfeld_factor_at_300_K": 10.0, "coefficient_at_300_K_cm³_per_s": 1.6e-06, "cross_section_cm²": {"150 K": 2.2e-13, "450 K": 1.5e-13}, "its_activation_energy_near_300_K_eV": -0.01}}, "hole_capture": {"reaction": "S_O–H_i(0) + h⁺ → S_O–H_i(+1)", "centre": "neutral", "energy_released_eV": {"HSE06": 5.37, "DD-r²SCAN": 5.89, "HISS": 6.11, "r²SCAN": 4.53}, "barrier_rests_on_an_extended_curve_in": "r²SCAN", "barrier_on_the_curves_eV": {"HSE06": "over 2.5", "DD-r²SCAN": "over 2.5", "HISS": "over 2.5", "r²SCAN": "over 2.5"}, "Marcus's_barrier_eV": {"HSE06": "over 2.5", "DD-r²SCAN": "over 2.5", "HISS": "over 2.5", "r²SCAN": "over 2.5"}, "emitted_light_eV": {"HSE06": 4.4, "DD-r²SCAN": 4.81, "HISS": 5.04, "r²SCAN": 3.76}, "its_width_at_0_K_eV": {"HSE06": 0.52, "DD-r²SCAN": 0.53, "HISS": 0.54, "r²SCAN": 0.51}, "doubts_on_the_cross_section": "In HSE06 the capture releases over three times its relaxation energy, where one vibration gives far too little, and other routes usually take over.", "direct_multiphonon_cross_section_at_300_K_cm²": {"HSE06": "under 1e-24", "DD-r²SCAN": "under 1e-24", "HISS": "under 1e-24", "r²SCAN": "under 1e-24"}, "in_HSE06": {"coupling_eV_per_u½Å": 0.019, "coupling_taken_at": "S_O–H_i(0)", "Sommerfeld_factor_at_300_K": 1.0}}, "agreement_between_methods": {"the_level_lies": {"in the gap's upper half": "HSE06, DD-r²SCAN, HISS and r²SCAN"}, "the_lower_barrier_on_the_curves_is": {"the electron's": "HSE06, DD-r²SCAN, HISS and r²SCAN"}, "the_electron's_capture_is": {"not inverted": "HSE06, DD-r²SCAN, HISS and r²SCAN"}, "the_hole's_capture_is": {"inverted": "HSE06, DD-r²SCAN, HISS and r²SCAN"}, "range_of_λ_among_the_hybrids_as_percent_of_its_mean": 12}, "atoms_in_HSE06": {"orbital_that_takes_the_carrier": "By Löwdin's projections at x = 0.5 and one k-point, which can make like atoms differ, it has 38% on Hf1 (mostly d), 14% on Hf7 (mostly d) and 7% on Hf8 (mostly d), and 16% on the half of the atoms that is furthest from the defect.", "bonds_and_near_distances_that_change_most_Å_from_+1_to_0": ["Hf1–Hf7 3.33 → 3.16", "Hf8–O7 2.265 → 2.123", "Hf1–O8 2.112 → 2.204", "Hf1–O9 2.095 → 2.183", "Hf1–O7 2.072 → 2.149", "Hf3–S1 3.415 → 3.466", "Hf5–H1 2.620 → 2.570"], "columns": "atom | place at x = 0, in Å from the defect's middle | move to x = 1, in Å | moments at x = 0 and 1, in μB | Bader charges likewise", "nearest_atoms": ["S1 | -0.68 1.63 0.12 | 0.04 0.03 -0.01 | 0.00 0.02 | -1.17 -1.18", "H1 | 0.68 -1.63 -0.12 | -0.01 0.04 0.06 | 0.00 0.01 | 0.60 0.60", "O1 | 0.35 -0.82 0.30 | -0.07 0.01 0.07 | 0.00 0.03 | -1.34 -1.35", "O2 | -0.44 -3.11 -0.46 | -0.01 0.00 0.00 | 0.00 0.00 | -1.37 -1.37", "O3 | 1.96 -2.73 1.23 | -0.03 0.00 0.00 | 0.00 0.00 | -1.41 -1.42", "O4 | 2.35 -2.62 -1.38 | -0.01 -0.02 -0.02 | 0.00 0.02 | -1.42 -1.42", "Hf1 | 1.59 1.01 -0.22 | 0.02 -0.11 -0.02 | 0.00 0.38 | 2.67 2.40", "Hf2 | -1.73 3.80 0.34 | 0.00 -0.01 -0.01 | 0.00 0.01 | 2.68 2.67", "Hf3 | -1.72 -1.62 0.23 | -0.01 -0.01 0.01 | 0.00 0.01 | 2.77 2.76", "Hf4 | -1.17 1.39 -2.39 | 0.02 0.00 0.01 | 0.00 0.01 | 2.71 2.70", "Hf5 | 0.88 -1.18 2.46 | -0.01 0.01 0.02 | 0.00 0.01 | 2.77 2.76", "Hf6 | 1.30 -4.22 -0.19 | 0.00 0.01 0.00 | 0.00 0.00 | 2.76 2.76", "O5 | -2.71 2.60 -1.39 | -0.01 0.00 0.00 | 0.00 0.00 | -1.41 -1.41", "O6 | -1.01 3.20 2.36 | 0.00 0.00 0.00 | 0.00 0.00 | -1.35 -1.36", "Hf7 | 3.57 -1.62 0.25 | -0.06 0.05 -0.02 | 0.00 0.18 | 2.76 2.65", "O7 | 2.98 -0.17 -1.22 | 0.16 0.01 -0.11 | 0.00 0.05 | -1.40 -1.44", "O8 | 2.01 2.49 1.22 | 0.01 -0.01 0.02 | 0.00 0.01 | -1.40 -1.40", "O9 | 2.40 2.54 -1.40 | 0.01 0.03 0.00 | 0.00 0.02 | -1.40 -1.41", "Hf8 | 4.00 1.46 -2.41 | -0.02 0.00 0.00 | 0.00 0.05 | 2.77 2.74"]}, "curves_in_HSE06": {"columns": "x | Q in u½Å | the cell's energy in eV above its own minimum, of S_O–H_i(+1) | of S_O–H_i(0). Brackets mark a point that the curve leaves out, as one charge's electrons are changing their state there or before it, and a dash one that wasn't obtained.", "points": ["-1.95 | -4.70 | 2.604 | (2.817)", "-1.43 | -3.46 | 1.401 | (1.640)", "-0.94 | -2.26 | 0.600 | (0.857)", "-0.45 | -1.09 | 0.139 | (0.406)", "0.00 | 0.00 | 0.000 | (0.245)", "0.25 | 0.60 | 0.043 | (0.198)", "0.50 | 1.21 | 0.172 | 0.110", "0.75 | 1.81 | 0.387 | 0.031", "1.00 | 2.41 | 0.689 | 0.000", "1.54 | 3.72 | 1.646 | 0.174", "2.00 | 4.82 | 2.757 | 0.618", "2.47 | 5.97 | 4.224 | 1.410", "2.97 | 7.16 | 6.059 | 2.606"]}, "host_crystal": {"primitive_cell_Å": ["5.1136 0.0000 -0.0068", "0.0000 5.1816 0.0000", "-0.8647 0.0000 5.2237"], "supercell_matrix": [[-1, 2, -1], [1, 2, 1], [2, -1, -1]], "nearest_image_Å": 12.4, "means_over_directions_in_r²SCAN": {"optical_permittivity": 4.55, "static_permittivity": 17.6, "mean_longitudinal_optical_phonon_meV": 83}, "masses_of_one_band_and_valley_in_HSE06": {"electron": {"density_of_states": 1.6, "harmonic_mean": 1.3}, "hole": {"density_of_states": 3.1, "harmonic_mean": 2.7}}}, "notes_on_the_results": {"notes_with_values_in_HSE06_unless_they_name_another_method": ["S_O–H_i(0) is never the lowest charge (a negative U), by at least 1.30 eV: +1 and -1 are equal at 4.07 eV from the valence band's edge."]}, "run_times": ["HSE06 relaxation and search for lower electronic states in our DFT code, 3 runs (145 atoms): 35 to 44 s each on one H100.", "HSE06 in our DFT code: both charges' relaxations, the points of both curves, and the searches for lower electronic states (145 atoms): 267 s on one H100.", "HSE06 relaxation of the perfect supercell, and band edges in the primitive cell, in our DFT code (144 atoms): 19 s on one H200.", "HSE06 electron–phonon couplings with the band edges in our DFT code (145 atoms): 123 s on one H100.", "DD-r²SCAN in our DFT code: both charges' relaxations, the points of both curves, and the searches for lower electronic states (145 atoms): 308 s on one H100.", "DD-r²SCAN relaxation of the perfect supercell, and band edges in the primitive cell, in our DFT code (144 atoms): 17 s on one H200.", "HISS in our DFT code: both charges' relaxations, the points of both curves, and the searches for lower electronic states (145 atoms): 301 s on one H100.", "HISS relaxation of the perfect supercell, and band edges in the primitive cell, in our DFT code (144 atoms): 49 s on one H200.", "r²SCAN in our DFT code: both charges' relaxations, the points of both curves, and the searches for lower electronic states (145 atoms): 1,206 s on 32 vCPUs (AMD EPYC 9755).", "r²SCAN relaxation of the perfect supercell, and band edges in the primitive cell, in our DFT code (144 atoms): 20 s on 32 vCPUs (AMD EPYC)."]}